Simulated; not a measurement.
{"guest": "In", "face": "IrSi(011)", "about": "In in place of Ir, from the face inwards. That bears on whether it gathers at the face of a growing film of IrSi, or is buried in it. The face was cut from the crystal with a = 5.56, b = 3.29, c = 6.27 Å, with Si outermost.", "method": "Plane-wave PAW DFT in VASP 6.6.1, with its usual datasets at 450 eV. rev-vdW-DF2 made the structures, from the proposals of the learned potential PET-MAD. RPBE, BEEF-vdW and r²SCAN+rVV10 are single points on those, with all lengths scaled to each one's own lattice. The face is an ideal one, in a small cell with no other defect, and energies are electronic unless they say otherwise. The slab is Ir32Si32, 10.3 Å thick with its lowest 20 atoms held, in a cell of 0.79 nm² by 24.1 Å. Its k-mesh is 3×3 for structures and 4×4 shifted for energies, which are extrapolated from a Gaussian smearing of 0.2 eV, and have a dipole correction. The slab's runs have no spin, and each state was tested for a magnet from one start in rev-vdW-DF2. Against rev-vdW-DF2's, lengths are +0.6% in RPBE, +0.3% in BEEF-vdW, -0.5% in r²SCAN+rVV10. The guest is counted from InH3 less 3/2 H2, in the gas, and the atom that it replaces from solid Ir, which needn't be in equilibrium with this compound.", "search": "One Ir atom was replaced in each of 3 of its planes. At each site, PET-MAD relaxed 32 starts up to 1.5 Å off the site, and DFT the lowest one or two that stayed within 2.4 Å of it and left the other atoms on theirs. Any structure in which whole planes of the film had slid was set aside, even if lower, since these values are for the unfaulted film. The guest may be lower between the atoms, on top of the face, or where a neighbour has filled the site, none of which is sought here, and nor is any barrier.", "known_errors": ["Our check against measurements, mostly quoted ones, had only lone atoms in pure metals, with no halogen and only two on a lattice site. It added the interstitials' zero-point energies. For the deepest H's energy against the enthalpy of solution in the bulk, in 14 cases (H), rev-vdW-DF2 was off by a mean 0.11 eV (24% of their mean size), and by 21% in the changes between them, which met our mark. The first figure is 42% in RPBE, 52% in BEEF-vdW and 23% in r²SCAN+rVV10. For the face's state against the deepest, beside the enthalpy of segregation, in 15 cases (C, S, Si and H), rev-vdW-DF2 was off by a mean 0.29 eV (23% of their mean size), and by 56% in the changes between them, which missed our mark. The first figure is 25% in RPBE, 25% in BEEF-vdW and 30% in r²SCAN+rVV10. Those on a lattice site were off by 0.70 eV (50%) and 0.75 eV (79%), against measurements that we had marked beforehand as weak.", "In random samples, the differences between a case's states and tops moved by a mean 0.01 eV (1% of their mean size) and at most 0.10 eV, in 174 cases, with two more k-points each way in rev-vdW-DF2. Lone atoms' formation energies then moved by a mean 0.01 eV (1% of their mean size) and at most 0.14 eV, in 171 cases. The Bader charges' grid wasn't tested.", "Our DFT code, a second code with its own datasets, differed on the energies between states and tops by a mean 0.02 eV (1% of their mean size) and at most 0.14 eV, in 122 cases, and in r²SCAN+rVV10 by a mean 0.02 eV (1% of their mean size) and at most 0.15 eV, in 122 cases. It didn't repeat the formation energies.", "On lattice sites, a larger slab moved those differences in rev-vdW-DF2 by a mean 0.11 eV (13% of their mean size) and at most 0.53 eV, in 18 cases, and the formation energies by a mean 0.09 eV (5% of their mean size) and at most 0.59 eV, in 20 cases.", "Between the atoms, a larger slab moved those differences in rev-vdW-DF2 by a mean 0.08 eV (4% of their mean size) and at most 0.37 eV, in 9 cases, and the formation energies by a mean 0.05 eV (4% of their mean size) and at most 0.20 eV, in 9 cases.", "With three times the starts, on the same potential, 1 of 119 states and 1 of 15 tops were new or over 0.05 eV lower."], "sites": [{"site_under_the_outermost_atoms_Å": 0.6, "the_guest_lies": "beside or over the vacancy, rather than in it", "formation_energy_eV": {"rev-vdW-DF2": -1.86, "RPBE": -1.21, "BEEF-vdW": -1.5, "r²SCAN+rVV10": -1.6, "range": "0.65 eV, 42% of their mean size", "signs": "agree"}, "energy_over_that_at_3.5_Å_eV": {"rev-vdW-DF2": -1.48, "RPBE": -1.36, "BEEF-vdW": -1.48, "r²SCAN+rVV10": -1.26, "range": "0.22 eV, 16% of their mean size", "signs": "agree"}, "in_rev-vdW-DF2": {"move_off_the_site_Å": 1.65, "height_over_the_clean_face's_outermost_atoms_Å": 0.96, "nearest_neighbours_Å": {"Ir": [2.76, 3.33], "Si": [2.86, 2.92, 3.06, 3.35]}, "bader_charge_e": 0.48, "largest_move_of_a_film_atom_Å": 0.25, "it_and_its_neighbours_Å": "In 0.00 0.00 0.96; Ir 1.80 1.27 -0.71; Si 0.57 -2.67 0.12; Si -2.53 -1.06 -0.03; Si -0.44 1.67 -1.56; Ir -2.65 1.23 -0.64; Si 2.02 -0.94 -1.55"}}, {"site_under_the_outermost_atoms_Å": 0.8, "the_guest_lies": "beside or over the vacancy, rather than in it", "formation_energy_eV": {"rev-vdW-DF2": -1.76, "RPBE": -1.11, "BEEF-vdW": -1.42, "r²SCAN+rVV10": -1.54, "range": "0.65 eV, 45% of their mean size", "signs": "agree"}, "energy_over_that_at_3.5_Å_eV": {"rev-vdW-DF2": -1.38, "RPBE": -1.25, "BEEF-vdW": -1.4, "r²SCAN+rVV10": -1.19, "range": "0.21 eV, 16% of their mean size", "signs": "agree"}, "in_rev-vdW-DF2": {"move_off_the_site_Å": 1.92, "height_over_the_clean_face's_outermost_atoms_Å": 0.97, "nearest_neighbours_Å": {"Ir": [2.77, 3.13], "Si": [2.88, 2.96, 3.03]}, "bader_charge_e": 0.46, "largest_move_of_a_film_atom_Å": 0.25, "it_and_its_neighbours_Å": "In 0.00 0.00 0.97; Ir 0.70 2.19 -0.59; Si -0.47 -2.68 0.01; Si -2.86 0.13 0.21; Si 1.65 0.15 -1.57; Ir 1.78 -2.07 -0.57"}}, {"site_under_the_outermost_atoms_Å": 3.5, "the_guest_lies": "in the site", "formation_energy_eV": {"rev-vdW-DF2": -0.39, "RPBE": 0.14, "BEEF-vdW": -0.02, "r²SCAN+rVV10": -0.34, "range": "0.53 eV, 238% of their mean size", "signs": "differ"}, "in_rev-vdW-DF2": {"move_off_the_site_Å": 0.25, "height_over_the_clean_face's_outermost_atoms_Å": -3.29, "nearest_neighbours_Å": {"Si": [2.6, 2.67, 2.71, 2.74, 2.77, 2.85], "Ir": [2.72, 2.81, 2.82, 2.85]}, "bader_charge_e": 0.61, "largest_move_of_a_film_atom_Å": 0.5, "it_and_its_neighbours_Å": "In 0.00 0.00 -3.29; Si 0.09 2.46 -2.45; Si -2.31 -0.54 -4.52; Si 1.11 0.64 -5.67; Ir -1.12 -2.47 -3.55; Si -0.85 -1.60 -1.23; Si 2.57 -0.51 -2.39; Ir -0.84 0.80 -0.73; Ir 2.19 1.75 -3.58; Si 1.17 -2.28 -4.53; Ir -2.21 1.78 -3.52"}}], "doubts": ["Some of these results are doubtful; see the notes after them."], "notes_on_the_results": {"doubts": ["The state at 3.5 Å has a whole plane of the film shifted sideways by 0.3 Å, so its energy may depend on the slab's size."]}, "run_times": ["rev-vdW-DF2 single points on a crystal at several volumes in VASP, 2 runs (1 to 8 atoms): 359 to 931 s each on 16 vCPUs (AMD EPYC).", "RPBE single points on a crystal at several volumes in VASP, 2 runs (1 to 8 atoms): 35 to 225 s each on 16 vCPUs (AMD EPYC).", "BEEF-vdW single points on a crystal at several volumes in VASP, 2 runs (1 to 8 atoms): 226 to 875 s each on 16 vCPUs (AMD EPYC, Intel Xeon).", "r²SCAN+rVV10 single points on a crystal at several volumes in VASP, 2 runs (1 to 8 atoms): 80 to 589 s each on 16 vCPUs (AMD EPYC).", "a search with the learned potential PET-MAD, 4 runs (64 atoms): 68 to 104 s each on 16 vCPUs (AMD EPYC).", "rev-vdW-DF2 relaxation of a slab in VASP, with the learned potential PET-MAD choosing the steps, 7 runs (64 atoms): 757 to 2,027 s each on 16 vCPUs (AMD EPYC, Intel Xeon).", "rev-vdW-DF2 single point on a slab in VASP, with Bader's charges by critic2, 4 runs (64 atoms): 464 to 665 s each on 16 vCPUs (AMD EPYC).", "RPBE, BEEF-vdW and r²SCAN+rVV10 single points on a slab in VASP, 4 runs (64 atoms): 1,663 to 3,402 s each on 16 vCPUs (AMD EPYC, Intel Xeon).", "rev-vdW-DF2 test for spin in VASP, 4 runs (64 atoms): 957 to 1,324 s each on 16 vCPUs (AMD EPYC).", "rev-vdW-DF2 relaxation of a molecule, and its single points in four functionals, in VASP, 2 runs (2 to 4 atoms): 132 to 344 s each on 16 vCPUs (AMD EPYC)."]}